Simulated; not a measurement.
{"material": "amorphous Hf₅₉Ta₄₁ oxide", "family": "amorphous high-κ oxides", "design": {"base": "Hf", "second": "Ta", "second_percent": 41, "third": null, "third_percent": 0, "fourth": null, "fourth_percent": 0, "nitrogen": 0}, "nominal_atomic_percent": {"Hf": 18.41, "O": 68.8, "Ta": 12.79}, "method": "The learned potential PET-MAD-S 1.6 cooled 6 melts of about 97 atoms (starting temperature 4300 to 4500 K) at 94 to 99 K/ps, with its pressure corrected to DFT's, to 45% of their starting temperature, and then to 300 K in a few ps. r²SCAN+rVV10 then relaxed each glass's atoms and volume at 0 K. Springs kept the hot anions from pairing. So fast a quench leaves more disorder than a real glass has, and the composition may really crystallise or unmix. VASP then calculated the cells in r²SCAN+rVV10 at one k-point, without spin. A learned potential proposes how the ions follow a strain or a field, and directions in which it slides are pinned. That can leave one cell's modulus a fifth too high. The moduli are Voigt's averages, an upper bound. Neighbours are counted within 1.32 times the cation's usual distance to its three nearest anions, and their means are over the cations. The mean bond length averages each kind of bond's median. The formation energy is from the elements' crystals and molecules, with no correction. The electrons' responses are plain r²SCAN's. The spectrum is of independent electrons on a finer mesh, with the empty bands raised by HSE06's shift. Tauc's line is fitted where α is 30,000 to 200,000 per cm, and no gap is given where it ends well below the cells' lowest transitions. The index is at 633 nm, from ε∞ in a finite field, with that spectrum's dispersion.", "check_against_measurements": {"summary": "Against measurements on dense films and bulk glasses of oxides and oxynitrides, this method's mean error, and its root-mean-square error in a change, were: density 1% low and 5% (45 cases); Young's modulus 18% low and 21% (29 cases); index 1% high and 3% (34 cases); dielectric constant κ 3% low and 37% (76 cases); Tauc gap 13% low and 23% (31 cases, and 1 with no value). Over amorphous materials of all sorts, they were 1% high and 2% for 50 bond lengths, and 1% high and 13% for 53 coordination numbers. No formation energy or thermal conductivity was compared.", "properties": {"density": {"bar": "met", "least_change_taken_as_resolved": "12%"}, "Young's modulus": {"bar": "missed, with an error in a change of 21% (23% among films), against a bar of 11% and 64% for predicting no change", "least_change_taken_as_resolved": "26%"}, "refractive index": {"bar": "missed, with an error in a change of 4.1% among films, against a bar of 3.5% and 19% for predicting no change", "least_change_taken_as_resolved": "7%"}, "dielectric constant κ": {"bar": "missed, with an error in a change of 37% (45% among films), against a bar of 15% and 90% for predicting no change", "least_change_taken_as_resolved": "57%"}, "Tauc gap": {"bar": "missed, with an error in a change of 23%, against a bar of 9% and 39% for predicting no change", "least_change_taken_as_resolved": "26%"}, "mean bond length": {"bar": "missed, with an error in a change of 2.7% among films, against a bar of 2% and 22% for predicting no change", "least_change_taken_as_resolved": "4%"}, "mean coordination number": {"bar": "missed, with an error in a change of 13% (15% among films), against a bar of 10% and 69% for predicting no change", "least_change_taken_as_resolved": "17%"}}}, "density_g_per_cm3": {"mean": 8.658, "standard_error": 0.061, "cells": 6}, "youngs_modulus_gpa": {"mean": 127.392, "standard_error": 5.257, "cells": 6}, "refractive_index": {"mean": 2.106, "standard_error": 0.006, "cells": 4}, "static_dielectric_constant": {"mean": 19.015, "standard_error": 1.299, "cells": 4}, "tauc_gap_ev": {"mean": 4.937, "standard_error": 0.059, "cells": 4}, "mean_coordination": {"mean": 6.115, "standard_error": 0.053, "cells": 6}, "mean_bond_length_angstrom": {"mean": 2.056, "standard_error": 0.005, "cells": 6}, "formation_energy_ev_per_atom": {"mean": -3.422, "standard_error": 0.009, "cells": 6}, "neighbours": {"Hf": {"O": {"number": 6.296, "median_distance_angstrom": 2.101}}, "O": {"Hf": {"number": 1.696, "median_distance_angstrom": 2.101}, "Ta": {"number": 1.08, "median_distance_angstrom": 1.985}}, "Ta": {"O": {"number": 5.851, "median_distance_angstrom": 1.985}}}, "spectrum": {"note": "Near and below the gap it includes the defect states that so fast a quench leaves.", "photon_energy_ev": [3.9, 4.4, 4.9, 5.4, 5.9, 6.4, 6.9, 7.4, 7.9], "epsilon_2": [0.0, 0.0, 0.037, 0.427, 1.693, 3.32, 4.452, 4.926, 5.125]}, "notes_on_the_results": {"remarks": ["HSE06's highest filled and lowest empty levels at Γ, which may be a defect's, lie 4.75, 4.81, 4.98, 5.09 eV apart in the cells. It puts the six levels on each side of the gap 1.08 eV further apart, on average, than r²SCAN does.", "Tauc's line is fitted to the cells' mean r²SCAN spectrum of independent electrons, raised by that much, where α is 30,000 to 200,000 cm⁻¹. α first reaches 10,000 cm⁻¹ at 5.10 eV and 100,000 cm⁻¹ at 5.65 eV.", "The cells' own indices are 2.119, 2.112, 2.093, 2.101, and those cells' mean density is 8.715 g/cm³."]}, "run_times": ["melt and quench on the learned potential PET-MAD-S 1.6, 6 runs (96 to 103 atoms): 3,881 to 7,581 s each on 4 vCPUs (AMD EPYC, Intel Xeon).", "r²SCAN+rVV10 relaxation in VASP, 6 runs (96 to 103 atoms): 261 to 752 s each on 16 vCPUs (AMD EPYC, Intel Xeon).", "r²SCAN response to a field in VASP, 4 runs (96 to 103 atoms): 827 to 2,095 s each on 16 vCPUs (AMD EPYC, Intel Xeon).", "r²SCAN+rVV10 force constants in VASP, 4 runs (96 to 103 atoms): 476 to 887 s each on 16 vCPUs (AMD EPYC, Intel Xeon).", "r²SCAN+rVV10 elastic constants in VASP, 6 runs (96 to 103 atoms): 1,037 to 1,382 s each on 16 vCPUs (AMD EPYC, Intel Xeon).", "HSE06 levels in VASP, 4 runs (96 to 103 atoms): 204 to 336 s each on 16 vCPUs (AMD EPYC, Intel Xeon).", "r²SCAN optical spectrum in VASP, 4 runs (96 to 103 atoms): 518 to 847 s each on 16 vCPUs (AMD EPYC, Intel Xeon)."]}